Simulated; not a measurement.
{"formula": "YZr2Ga2", "space_group": "P4/mbm", "property": "orbital make-up of the electronic states", "method": {"name": "r²SCAN, with Löwdin's projections of the states", "program": "our DFT code", "known_error": "In our tests on 61 crystals, our DFT code and VASP agreed within 0.05 eV on a centre and 1 point on a share nine times in ten, but another choice of orbitals often changes a share by 10 to 60% of itself, and typically moves a centre by 0.1 eV, or by 0.3 for an early metal's d and 0.7 for a metal's p."}, "notes": ["Our DFT code projects the states on free atoms' orbitals, made orthogonal by Löwdin's method, and our own script averages over energy, so counts and shares are approximate.", "A shell's centre is the mean energy of the middle 80% of its filled states, over all its element's atoms, and its marks are the means around their 10% and 90% points. Its count includes its share of the bonds, so a formally empty shell has one too.", "Energies are from the Fermi level, and states are counted down to −17 eV. A shell may have gaps between its marks, so its centre is a mean and needn't be a level. Weight in a distant band can pull a mark far out, and the centre too.", "Densities of states are of both spins, and are converged to about 5%, except beside narrow peaks and in dips. Those at the Fermi level are averaged over about 0.1 eV, so beside a steep edge they take in its tail.", "The rest of the states lies in shells that aren't named, such as most elements' outer s, or in no orbital, as between the atoms. Most metals' empty p shells aren't projected on, so their neighbours' counts and shares take in part of that weight.", "The d shell of Y is wide enough to take in part of the neighbours' states, so its weight in the filled states and at the Fermi level can be too high."], "caution": "The crystal's structure or ground state is in some doubt; see the notes after the results.", "structure": {"cell": {"a": 7.525, "c": 3.776}, "sites": [["Y", "2a", 0, 0, 0], ["Zr", "4h", 0.1756, 0.6756, 0.5], ["Ga", "4g", 0.3804, 0.8804, 0]], "relaxed_in": "r²SCAN", "starting_structure": "a calculated one from the Alexandria database"}, "values": {"filled_shells": {"Y 4d": {"electrons_per_atom": 2.0, "centre_eV": -1.45, "lower_mark_eV": -4.8, "upper_mark_eV": -0.2}, "Zr 4d": {"electrons_per_atom": 3.0, "centre_eV": -1.3, "lower_mark_eV": -4.4, "upper_mark_eV": -0.3}, "Ga 4s": {"electrons_per_atom": 1.1, "centre_eV": -6.44, "lower_mark_eV": -8.1, "upper_mark_eV": -3.7}, "Ga 4p": {"electrons_per_atom": 2.4, "centre_eV": -1.99, "lower_mark_eV": -5.0, "upper_mark_eV": -0.6}}, "states_at_the_fermi_level_per_eV_per_atom": 0.79, "mean_states_per_eV_per_atom_in_ranges_from_the_fermi_level": {"−1.5 to 0 eV": 1.0, "−0.3 to 0 eV": 0.7, "0 to 0.3 eV": 0.96, "0 to 1.5 eV": 0.63}, "shares_at_the_fermi_level_percent": {"Zr 4d": 58, "Y 4d": 27, "Ga 4p": 9, "the rest": 6}, "states_at_the_fermi_level_per_eV_per_atom_of_its_element": {"Y 4d": 1.05, "Zr 4d": 1.13, "Ga 4s": 0.007, "Ga 4p": 0.18}}, "ground_state": {"method": "r²SCAN", "program": "our DFT code", "energy_above_hull_meV_per_atom": 101, "magnetic_order": "ferromagnetic", "kind_of_order_is_decided_in_this_method": false}, "notes_on_the_results": {"notes": ["Within 1.5 eV of the Fermi level the density of states, per eV and atom and averaged over about 0.1 eV, is highest (1.33) at −0.70 eV. It stays above half of that from −1.93 to +0.62 eV, which reaches beyond those 1.5 eV. Within 1.5 eV of the Fermi level it is lowest (0.33) at the upper end of that range.", "The remaining notes are on the crystal's structure and ground state.", "The magnetic order is undecided, since the lowest states are too close to rank with confidence. DFT often gives a metal weak moments that the real one lacks, so this one's may not be real."]}, "run_times": {"this_property": ["Our DFT code, r²SCAN single point with density of states (10 atoms, 250 k-points, 1,377-point k-mesh for the density of states, spin-polarised): 62 s on 16 vCPUs (Intel Xeon)."]}}